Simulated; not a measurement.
{"formula": "ZnMnGa4Se8", "space_group": "C2", "property": "phonon spectrum", "method": {"name": "harmonic phonons by finite displacements in r²SCAN+rVV10", "program": "The DFT code for the forces and phonopy 4.13 for the interpolation, with our own scripts for the force constants and sums", "known_error": "In our tests of r²SCAN on magnetic insulators, mostly with a U, the highest optical frequency at Γ, without any longitudinal shift, was typically 1% from the measured one and at worst 35% (17 crystals), and the entropy, which lacks the spins' part, up to 22% too low (4)."}, "notes": ["The force constants are from frozen waves at 8 distinct wavevectors, on a superlattice that is at least 13 Å across.", "Its magnetic state has less symmetry than its space group, as has any distortion that comes with it, which can split modes, and where it makes two kinds of one named point, the softer is listed.", "The LO–TO splitting is from Born charges and ε∞ found by perturbation theory with PBEsol+U, on the crystal as relaxed in PBEsol+U, with a U of 3.9 eV on Mn, so the longitudinal modes and the highest frequency are less sure than the rest.", "The optical frequencies at Γ are without the shift of the longitudinal modes.", "The sums over the modes are given whether or not the crystal survives to each temperature, and leave out anharmonicity, thermal expansion and the spins' part.", "An instability between the calculated wavevectors could be missed, as could a weak one to a uniform strain.", "The Debye temperature is that of a Debye spectrum with the same mean frequency, and can lie far from the usual one, which rests on the sound waves.", "The dispersion's lines are in the reciprocal axes of the conventional cell, and run from Γ up to the wave that doubles the primitive cell. A point with * is interpolated, which is least sure for the lowest branches, and can make a real mode imaginary. At ζ = 0 the longitudinal modes have their shift for that direction. The moments make some equivalent directions unlike. Each line is only one of those, and its indices don't say which.", "Wavevectors q are in the reciprocal axes of the conventional cell. After ≡ comes the shortest equivalent one.", "The remaining notes are on the crystal's structure and ground state.", "Without a U, the gap in r²SCAN+rVV10 of a compound with moments on an open d shell can be several times too narrow.", "r²SCAN+rVV10 can choose the wrong magnetic order, or give one to a crystal that really has none."], "structure": {"cell": {"a": 7.892, "b": 10.853, "c": 7.894, "beta": 90.03}, "sites": [["Zn", "2a", 0, 0, 0], ["Mn", "2b", 0, 0.4986, 0.5], ["Ga", "2a", 0, 0.4984, 0], ["Ga", "2b", 0, 0.0002, 0.5], ["Ga", "4c", 0.2497, 0.2494, 0.7533], ["Se", "4c", 0.0103, 0.8673, 0.7467], ["Se", "4c", 0.0125, 0.3633, 0.2413], ["Se", "4c", 0.2425, 0.1354, 0.4904], ["Se", "4c", 0.2455, 0.6313, 0.9871]], "relaxed_in": "r²SCAN+rVV10", "starting_structure": "a calculated one from the Alexandria database"}, "values": {"has_imaginary_modes": false, "highest_frequency_cm-1": 273, "optical_frequencies_at_gamma_cm-1": [46, 55, 60, 65, 67, 77, 79, 79, 91, 94, 102, 104, 105, 123, 128, 141, 163, 184, 184, 191, 194, 197, 205, 215, 220, 223, 226, 229, 235, 237, 237, 242, 246, 248, 250, 250, 255, 258, 265], "highest_longitudinal_frequency_at_gamma_cm-1": 271, "frequencies_at_zone_boundary_cm-1": {"q = (0, 0, 1/2)": [33, 36, 50, 54, 62, 65, 71, 74, 76, 78, 85, 88, 94, 98, 102, 105, 123, 124, 145, 147, 177, 180, 189, 196, 201, 208, 210, 222, 225, 225, 229, 230, 239, 239, 246, 248, 249, 253, 255, 255, 271, 271], "q = (1/2, 1/2, 0)": [40, 42, 44, 47, 68, 71, 72, 75, 77, 79, 91, 92, 96, 97, 100, 100, 121, 121, 148, 150, 175, 176, 184, 189, 197, 207, 213, 222, 227, 228, 230, 234, 236, 242, 246, 248, 254, 256, 257, 258, 267, 268], "q = (1, 0, 0) ≡ (0, 1, 0)": [46, 54, 60, 62, 62, 65, 67, 70, 70, 76, 77, 87, 88, 91, 93, 104, 104, 128, 139, 163, 181, 184, 191, 193, 198, 203, 214, 221, 222, 229, 235, 236, 237, 241, 246, 246, 249, 258, 262, 263, 264, 273], "q = (1/2, 1/2, 1/2)": [47, 48, 60, 63, 70, 71, 79, 81, 83, 84, 90, 91, 93, 93, 104, 106, 119, 119, 145, 148, 161, 163, 189, 190, 197, 208, 209, 223, 224, 225, 230, 230, 242, 243, 246, 249, 253, 255, 258, 258, 268, 268], "q = (1, 0, 1/2) ≡ (0, 1, 1/2)": [56, 56, 59, 60, 64, 64, 72, 77, 81, 83, 86, 87, 90, 92, 94, 99, 118, 120, 153, 156, 172, 178, 179, 180, 197, 208, 211, 222, 229, 229, 234, 234, 240, 242, 246, 247, 258, 259, 260, 261, 262, 264]}, "dispersion_cm-1": {"(ζ, 0, 0)": {"ζ = 0": [0, 0, 0, 46, 55, 60, 65, 67, 77, 79, 79, 91, 94, 102, 104, 105, 123, 128, 141, 163, 184, 184, 191, 195, 200, 205, 215, 220, 223, 226, 229, 235, 237, 242, 245, 246, 248, 250, 255, 257, 265, 271], "ζ = 1/2*": [36, 54, 57, 60, 64, 66, 72, 76, 77, 80, 85, 87, 90, 95, 96, 101, 119, 123, 146, 154, 175, 178, 180, 192, 200, 208, 212, 223, 225, 228, 230, 234, 237, 243, 247, 249, 252, 254, 258, 261, 263, 268], "ζ = 1": [46, 54, 60, 62, 62, 65, 67, 70, 70, 76, 77, 87, 88, 91, 93, 104, 104, 128, 139, 163, 181, 184, 191, 193, 198, 203, 214, 221, 222, 229, 235, 236, 237, 241, 246, 246, 249, 258, 262, 263, 264, 273]}, "(0, ζ, 0)": {"ζ = 0": [0, 0, 0, 46, 55, 60, 65, 67, 77, 79, 79, 91, 94, 102, 104, 105, 127, 128, 141, 163, 184, 184, 191, 194, 197, 205, 217, 220, 223, 229, 233, 235, 237, 242, 244, 247, 248, 250, 250, 257, 264, 271], "ζ = 1/2*": [34, 38, 56, 57, 58, 60, 61, 76, 76, 78, 78, 83, 85, 89, 95, 98, 116, 134, 145, 172, 181, 183, 188, 194, 196, 198, 219, 220, 223, 228, 235, 238, 239, 243, 243, 246, 248, 256, 256, 257, 264, 272], "ζ = 1": [46, 54, 60, 62, 62, 65, 67, 70, 70, 76, 77, 87, 88, 91, 93, 104, 104, 128, 139, 163, 181, 184, 191, 193, 198, 203, 214, 221, 222, 229, 235, 236, 237, 241, 246, 246, 249, 258, 262, 263, 264, 273]}, "(0, 0, ζ)": {"ζ = 0": [0, 0, 0, 46, 55, 60, 65, 67, 77, 79, 80, 91, 94, 102, 104, 105, 123, 128, 141, 163, 184, 184, 191, 195, 199, 205, 215, 220, 223, 226, 229, 237, 237, 240, 245, 246, 249, 250, 255, 257, 265, 271], "ζ = 1/4*": [19, 27, 39, 45, 62, 64, 67, 72, 78, 78, 82, 86, 91, 102, 103, 106, 123, 125, 141, 157, 180, 185, 188, 196, 202, 204, 213, 221, 225, 226, 227, 234, 238, 240, 245, 247, 249, 252, 254, 257, 267, 272], "ζ = 1/2": [33, 36, 50, 54, 62, 65, 71, 74, 76, 78, 85, 88, 94, 98, 102, 105, 123, 124, 145, 147, 177, 180, 189, 196, 201, 208, 210, 222, 225, 225, 229, 230, 239, 239, 246, 248, 249, 253, 255, 255, 271, 271]}}, "density_of_states": {"bin_width_cm-1": 20, "percent_of_modes": [0, 1, 7, 13, 13, 5, 3, 4, 5, 8, 5, 14, 16, 6]}, "mean_frequency_cm-1": 161, "mean_frequency_by_element_cm-1": {"Zn": 143, "Mn": 169, "Ga": 178, "Se": 153}, "debye_temperature_of_the_mean_frequency_K": 308, "widest_gap_cm-1": 0, "zero_point_energy_meV_per_atom": 29.9, "vibrational_free_energy_meV_per_atom": {"50 K": 29, "100 K": 24, "200 K": 3, "298 K": -29, "600 K": -169, "1000 K": -416}, "vibrational_entropy_J_per_K_mol_atoms": {"50 K": 4.8, "100 K": 13.1, "200 K": 26.6, "298 K": 35.7, "600 K": 52.6, "1000 K": 65.2}, "isochoric_heat_capacity_J_per_K_mol_atoms": {"50 K": 8.2, "100 K": 16.1, "200 K": 21.9, "298 K": 23.5, "600 K": 24.6, "1000 K": 24.8}, "isochoric_specific_heat_at_298_K_J_per_g_K": 0.319, "mean_on_site_force_constant_N_per_m": {"Zn": 95, "Mn": 110, "Ga": 158, "Se": 134}, "rms_displacement_along_one_axis_at_298_K_Å": {"Zn": 0.115, "Mn": 0.118, "Ga": 0.105, "Se": 0.104}, "rms_displacement_along_one_axis_at_0_K_Å": {"Zn": 0.049, "Mn": 0.05, "Ga": 0.044, "Se": 0.044}, "rms_displacement_by_axis_at_298_K_Å": {"Zn": {"a": 0.113, "b": 0.118, "c": 0.112}, "Mn": {"a": 0.115, "b": 0.124, "c": 0.113}, "Ga": {"a": 0.108, "b": 0.101, "c": 0.106}, "Se": {"a": 0.105, "b": 0.104, "c": 0.103}}}, "ground_state": {"method": "r²SCAN+rVV10", "program": "dft", "energy_above_hull_meV_per_atom": 1, "magnetic_order": "antiferromagnetic"}, "notes_on_the_results": {"notes": ["The zone's boundary is listed only where a wave doubles the cell. The softest mode there has 58% of its kinetic energy on Se, 30% on Ga and 11% on Zn, and moves the atoms mostly along a.", "The spectrum has no gap wider than 6 cm⁻¹.", "The forces are those of its calculated antiferromagnetic order at 0 K."]}, "run_times": {"this_property": ["r²SCAN+rVV10 single point, 379 runs (spin-polarised): from 19 s (28 atoms, 32 k-points) to 4.7 min (56 atoms, 16 k-points) on 16 vCPUs, summing to 7.7 h.", "PBEsol+U single point, 2 runs (28 atoms, spin-polarised): 17 s (16 k-points) and 63 s (72 k-points) on 16 vCPUs.", "PBEsol+U relaxation (28 atoms, 16 k-points, spin-polarised, 5 steps): 23 s on 16 vCPUs (AMD EPYC).", "PBEsol+U single point with band energies, 2 runs (28 atoms, 72 k-points, spin-polarised): 61 s (bands at 7 k-points) and 2.4 min (bands at 85 k-points) on 16 vCPUs (AMD EPYC).", "PBEsol+U DFPT permittivity and Born charges with their ground state (28 atoms, 24 k-points, 72-point k-mesh for the density and further k-points of its own for the field's response, spin-polarised): 6.7 min on 32 vCPUs (Intel Xeon).", "phonopy, phonon spectrum and thermal properties from given force constants (14 atoms): 4 s on 4 vCPUs (AMD EPYC).", "phonopy, phonon density of states from given force constants (14 atoms): 2 s on 4 vCPUs (AMD EPYC).", "phonopy, phonon dispersion from given force constants (14 atoms): 1 s on 4 vCPUs (AMD EPYC).", "Together these used 129 vCPU-hours."]}}